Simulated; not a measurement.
{"formula": "Cu9Fe9S16", "space_group": "P-42m", "property": "magnetocrystalline anisotropy and orbital moments", "method": {"name": "r²SCAN with spin–orbit coupling, in the projected form, by second variation, summed by tetrahedra, without the spins' canting", "program": "dft", "known_error": "On 20 ferromagnetic metals in our tests, given their measured structures and orders, it had the measured easy direction for 16 and the anisotropy constant within a factor of two for 10, but another order can reverse its sign. r²SCAN has no unique form for spins that can tilt. On 60 random magnets with small cells, in the DFT code but with smearing, older PAW data and coarser k-meshes, the spin–orbit part in its multicollinear form, which we trust less, differed from the projected form's by a median of 21%, and had the other sign for 6."}, "notes": ["These values belong to the calculated collinear order, which may well not be the real one, and another order would have others.", "The anisotropy is for 0 K, and includes the dipolar energy. We haven't tested the orbital moments against measurements.", "The remaining notes are on the crystal's structure and ground state.", "In square sheets of Fe in tetrahedra, r²SCAN gives moments that are too large, and often a gap. Real crystals with such sheets are mostly metals, with smaller moments or, as in FeSe and LiFeAs, no magnetic order.", "r²SCAN can give a metal moments that are too large, or that the real one lacks, and can choose the wrong order."], "caution": "The crystal's structure or ground state is in some doubt; see the notes after the results.", "structure": {"cell": {"a": 10.511, "c": 5.37}, "sites": [["Cu", "1a", 0, 0, 0], ["Cu", "4j", 0.2428, 0.5, 0.5], ["Cu", "4n", 0.2516, 0.2516, 0.0109], ["Fe", "1b", 0.5, 0.5, 0.5], ["Fe", "1c", 0, 0, 0.5], ["Fe", "1d", 0.5, 0.5, 0], ["Fe", "2e", 0.5, 0, 0], ["Fe", "4k", 0.2581, 0, 0.5], ["S", "4n", 0.1272, 0.1272, 0.7434], ["S", "4n", 0.3754, 0.3754, 0.7486], ["S", "8o", 0.1232, 0.3752, 0.2436]], "relaxed_in": "r²SCAN", "starting_structure": "a measured one from the Crystallography Open Database"}, "values": {"anisotropy_constant_MJ_per_m3": 0.084, "anisotropy_energy_meV_per_magnetic_atom": 0.034, "easy_axis": "c", "hard_axis": "a", "direction_is_clear_of_the_k_point_error": true, "spin_magnetisation_T": 0.06, "orbital_moments_μB": {"spins along c": {"Cu1": 0.004, "Cu2": 0.002, "Fe1": 0.023, "Fe2": 0.05, "Fe3": 0.033, "Fe4": 0.042, "Fe5": 0.056}, "spins along b": {"Cu1": 0.003, "Cu2": 0.003, "Fe1": 0.029, "Fe2": 0.044, "Fe3": 0.055, "Fe4": 0.04, "Fe5": 0.044}}}, "ground_state": {"method": "r²SCAN", "program": "dft", "energy_above_hull_meV_per_atom": 32, "magnetic_order": "ferrimagnetic", "kind_of_order_is_decided_in_this_method": false}, "notes_on_the_results": {"notes": ["In the calculated order, spins are opposed in all of the Fe1–Fe3 pairs at 2.68 Å and in half of the Fe2–Fe5 pairs at 2.71 Å. An element's sites are numbered as they come in the structure. The real crystal's pattern can be another.", "Spin–orbit coupling is added to the collinear state by second variation. In r²SCAN the spin moments within atomic spheres are Cu1 0.08; Cu2 −0.04; Fe1 −3.18; Fe2 3.04; Fe3 2.94; Fe4 ±3.39; Fe5 3.25 and −3.12; S1 0.07; S2 −0.06 μB.", "The easiest direction is c. Spins along b cost 0.0344 meV per magnetic atom more, and along a, the hardest, 0.0453. The barrier between the first two is K = 0.084 MJ/m³, to within about 0.040 from the k-points and how they are summed. The order has less symmetry than the crystal, and these directions are for one of its domains.", "In meV per magnetic atom, the energy along b less that along c is made of +0.067 from spin–orbit coupling in second variation with smearing, −0.033 from removing the smearing and +0.001 from the dipolar fields between the atoms (without a sample's shape). Half the change in each element's spin–orbit energy is Cu −0.004, Fe +0.073, S −0.001. That splits what two elements cause together equally between them, and would add up to the first part if second order were exact.", "Orbital moments are means over a site's atoms, projected on orthogonalised (Löwdin) atomic orbitals, in second variation, and positive where parallel to the atom's spin.", "The anisotropy field 2|K|/M would be 3.23 T and the hardness 4.99, but no field, magnetic hardness or energy product is given as a value where μ₀M is under 0.2 T.", "The dipolar part is summed over the spin density of the run without spin–orbit coupling. It leaves out each atom's field on itself, taking an atom to be all the points that lie nearest to it. With touching spheres as the atoms, it would be +0.0007 meV per magnetic atom, in place of +0.0008.", "In its projected form, r²SCAN sees the spin density only along the direction that is being tested, so a tilt of the spins away from that direction has no exchange field. Symmetry lets the spins cant when they lie along some of these directions. The projected form leaves out the energy of that canting, which can exceed the whole anisotropy, and reverse its sign.", "The finest k-mesh has 576 points. The directions' energies are summed on it by tetrahedra, which have no smearing but converge more slowly with the k-mesh. The density, the spin and orbital moments and the elements' shares have a Gaussian smearing of 0.1 eV. The PAW data and the cutoff, of 561 eV, are the defaults of the DFT code.", "The remaining notes are on the crystal's structure and ground state.", "The magnetic order is undecided, since the lowest states are too close to rank with confidence.", "In its magnetic order, a distortion strains the crystal by up to 0.6% and shifts atoms by up to 0.03 Å, which is averaged out in the structure that is given."]}, "run_times": {"this_property": ["r²SCAN single point (34 atoms, 72 k-points, spin-polarised): 3.6 min on 16 vCPUs (Intel Xeon).", "NumPy and SciPy, dipolar sum over the spin density: 34 s on 16 vCPUs (Intel Xeon).", "r²SCAN single point with force-theorem magnetic anisotropy, continued from the converged state (34 atoms, 72 k-points, 576-point k-mesh for the non-self-consistent bands, spin-polarised): 14 min on 16 vCPUs (Intel Xeon).", "Together these used 4.8 vCPU-hours."]}}